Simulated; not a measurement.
{"formula": "SrLa2Rh", "space_group": "R3m", "property": "Bader charges", "method": {"name": "r²SCAN, with Bader's analysis of the density", "program": "our DFT code", "known_error": "In our tests on over 100 crystals, our DFT code's and VASP's mean charges of an element differed by 0.01 e in the median, and by about 0.3 e at most, in perchlorates, where our DFT code's match a calculation with all the electrons."}, "notes": ["A Bader charge is not an oxidation state: in a salt it's usually smaller, and in an alloy it also counts how the atoms share the space.", "Our own script averages the atoms' charges, and gives any maximum of the density on a bond between two like atoms of a non-metal or metalloid to those atoms.", "Electrons between the atoms, as in an electride, count as an atom's unless the density has a maximum there.", "The remaining notes are on the crystal's structure and ground state.", "r²SCAN can give a metal moments that are too large, or that the real one lacks, and can choose the wrong order."], "caution": "Some of these results are doubtful; see the notes after them.", "values": {"mean_charges_e": {"Sr": null, "La": 0.86, "Rh": -1.9}, "mean_basin_volumes_Å3": {"Sr": 46.1, "La": 36.7, "Rh": 33.4}, "electrons_outside_the_atoms_per_formula_unit": null}, "structure": {"cell": {"a": 4.208, "c": 30.643}, "sites": [["Sr", "3a", 0, 0, 0], ["La", "3a", 0, 0, 0.2184], ["La", "3a", 0, 0, 0.452], ["Rh", "3a", 0, 0, 0.8359]], "relaxed_in": "r²SCAN", "starting_structure": "a calculated one from the Alexandria database"}, "ground_state": {"method": "r²SCAN", "program": "our DFT code", "energy_above_hull_meV_per_atom": 13, "magnetic_order": "antiferromagnetic"}, "notes_on_the_results": {"notes": ["The density has maxima away from the nuclei, whose 0.17 electrons per formula unit belong to no atom.", "Some are so faint that a small change of the density could remove them. Sr has +0.36 e with them and about +0.18 without, so its charge is not settled.", "The basins leave out 2% of the cell, where the density is under 0.001 electrons per bohr³ or belongs to no atom."]}, "run_times": {"this_property": ["Our DFT code, r²SCAN single point with Bader charges (8 atoms, 968 k-points, spin-polarised): 5.7 min on 16 vCPUs (AMD EPYC)."]}}